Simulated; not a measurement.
{"material": "amorphous SiO₂/largely crystalline HfO₂ with an oxide layer of 75% Ra and 25% Dy", "family": "dipole layers between amorphous silica and largely crystalline hafnia", "design": {"dopant": "Ra", "codopant": "Dy", "share": 25}, "added_cations_1e14_per_cm2": {"Dy": 1.81, "Ra": 5.44}, "method": "Learned potentials made this structure. NEP89 quenched the two films, and PET-MAD relaxed them, and then, with every mass set to 25 u, melted the middle of the stack at 5000 K, held it at 3200 K for 4.5 ps, cooled it to 1400 K in 9 ps and then to 100 K, and relaxed it. r²SCAN in our DFT code at 500 eV (PAW, Γ point, dipole correction) then relaxed it for up to 12 steps, towards 0.12 eV/Å. Atoms tagged 0 stayed where the potentials put them, and those tagged 2 moved as one body. The undoped stacks' and crystalline oxides' values were calculated beforehand in our DFT code, with the same PAW files. A threshold shift is the vacuum step of a blank, which is the same stack with a layer of HfO₂, less this stack's. The learned potential is poor for open 4f shells, so it melted Y in place of Dy, and only the DFT relaxation tells the two apart. There Dy is trivalent, with its 4f electrons held in the core, so their levels are left out of the gap.", "check_against_measurements": "This method missed its check: for six elements, differences between mean shifts were 0.32 V off, where 0.25 was allowed and predicting no change gives 0.44. That supports a large change's direction, and not its size. The other quantities are unchecked. Measured with Dy alone, in other stacks: about −0.25 V from a 1 nm cap, of which an unknown share reached the interface (Van Elshocht et al., Journal of Vacuum Science and Technology B 27, 209, 2009). No measured shift was compared for Ra.", "limits": "There is no silicon channel, gate metal or fixed charge, and the layer was put at the interface by hand. The potentials have no explicit long-range electrostatics. PET-MAD's energies favour large dipoles more than r²SCAN's do, so it probably exaggerates differences between layers. The slab's free faces can set its gap. The melt's height is fixed by an assumed volume for each oxide, which the added thickness mostly repeats.", "note": "This is one small glass. Its step scatters from glass to glass by 0.6 to 1.2 V, depending on the layer, so only the mean of many is a prediction. A state's shares are as our DFT code divides it among the atoms, and another division would give other shares.", "caution": "Some of these results are doubtful; see the notes after them.", "zero_of_the_shifts": "The blank only adds HfO₂ to HfO₂, which should shift nothing, yet its vacuum step lies 0.26 ± 0.05 V from that of the stack with no layer, for an unknown cause. So the zero of these shifts is unsure by about that much, and those from the blank were mostly more negative than the measured ones.", "threshold_shift_of_all_cells_V": {"mean": -1.025, "standard_error": 0.08, "cells": 124, "mean_from_the_stack_with_no_layer": -0.768}, "r2SCAN": {"vacuum_step_hafnia_less_silica_eV": 0.143, "slab_gap_eV": 3.658, "highest_filled_state_shares": {"O": 0.95, "Si": 0.0, "Hf": 0.05, "Dy": 0.0, "Ra": 0.0}, "lowest_empty_state_shares": {"O": 0.68, "Si": 0.12, "Hf": 0.05, "Dy": 0.05, "Ra": 0.1}, "threshold_shift_V": -1.637, "largest_force_left_eV_per_angstrom": 0.048, "dopants": {"Dy": {"effective_coordination_number": 5.29, "oxygen_bond_angstrom": 2.249, "share_of_its_oxygens_on_Si": 0.36, "share_of_its_oxygens_on_Hf": 0.64}, "Ra": {"effective_coordination_number": 5.75, "oxygen_bond_angstrom": 2.77, "share_of_its_oxygens_on_Si": 0.28, "share_of_its_oxygens_on_Hf": 0.84}}, "Si_O_Si_bridges": 43, "oxygens_on_one_Si": 10, "O_O_bonds": 0}, "HSE06_on_that_structure": {"vacuum_step_hafnia_less_silica_eV": 0.096, "slab_gap_eV": 4.604}, "structure_from_the_learned_potentials": {"cell_angstrom": [10.5, 10.5, 30.0], "elements": "O Si Si O O Si Si O O Si O O Si O O O O O Si O O O O O O O O O Si O O Si O O O Si Si O O O Si O O O Si O O Si O O Si Si Si O Si O O O O Si O O Si Si Si O Si Si O O O O Hf Hf O Hf Hf O O O Hf Hf O O O O O O O O O O Hf O O O Hf Hf Hf O O O O O O Hf O Hf O O O O O O O O O Hf Hf Hf O O O Hf O O O Hf O O Hf Hf Hf O O Hf O O Hf O O Hf O Hf Dy O Ra O Dy O Ra O Ra Ra O O O O Ra Ra O", "tags": "10001011111010010011000010101010111011110000100001011100011010100010011012111211221212221212222112122111222112121122222121111112121121222211112211111111111111111", "positions_angstrom": [[10.407, 0.164, 10.031], [2.773, 7.508, 6.18], [5.548, 6.995, 6.984], [3.584, 1.217, 7.925], [4.83, 10.446, 10.015], [3.217, 6.475, 8.691], [10.121, 4.854, 10.671], [2.857, 1.109, 10.611], [4.173, 0.151, 12.744], [5.315, 9.646, 13.47], [7.579, 2.59, 9.33], [2.497, 7.604, 7.78], [3.714, 10.323, 11.21], [8.548, 8.969, 6.022], [0.393, 4.509, 6.759], [0.945, 9.682, 12.284], [6.854, 7.806, 7.496], [10.115, 5.268, 9.122], [4.062, 1.293, 9.439], [4.657, 8.18, 13.331], [9.142, 8.653, 8.593], [6.147, 5.694, 6.223], [2.276, 0.732, 5.793], [8.913, 0.657, 7.56], [1.189, 4.696, 11.185], [10.33, 0.14, 5.415], [3.065, 8.882, 11.104], [8.212, 4.478, 7.466], [10.254, 0.073, 11.659], [4.796, 1.503, 5.643], [9.464, 3.382, 10.89], [2.027, 4.667, 6.713], [3.076, 6.402, 10.294], [8.884, 9.751, 11.909], [4.905, 2.548, 10.002], [0.05, 9.358, 9.013], [6.192, 3.47, 9.542], [5.74, 10.068, 14.942], [6.416, 9.675, 12.254], [1.551, 7.094, 12.251], [6.69, 4.342, 6.923], [7.545, 0.778, 5.299], [4.416, 7.71, 6.028], [2.776, 3.269, 6.303], [7.522, 10.473, 11.416], [5.593, 3.934, 8.066], [2.401, 5.958, 5.745], [9.656, 5.201, 7.574], [9.346, 6.672, 6.964], [10.106, 1.487, 12.452], [8.824, 0.057, 6.027], [9.313, 7.593, 17.572], [1.544, 8.463, 11.398], [0.786, 8.27, 9.988], [1.202, 10.078, 6.12], [2.55, 5.073, 8.201], [4.798, 6.534, 8.345], [9.376, 5.901, 11.613], [6.414, 4.495, 10.745], [6.364, 1.635, 6.056], [7.555, 1.538, 11.933], [6.475, 1.238, 7.638], [8.868, 2.537, 12.129], [3.366, 1.736, 6.41], [7.773, 1.135, 8.622], [0.888, 9.844, 7.711], [2.304, 5.79, 11.563], [8.456, 7.984, 7.288], [6.737, 3.186, 5.811], [3.248, 5.264, 12.752], [7.54, 0.04, 9.804], [1.851, 8.677, 5.527], [4.612, 3.777, 20.605], [4.584, 2.107, 24.275], [4.397, 0.4, 17.884], [0.727, 5.491, 19.841], [10.284, 0.096, 18.253], [2.833, 0.958, 24.699], [2.392, 2.52, 17.91], [0.275, 3.375, 19.665], [2.831, 10.024, 23.172], [6.336, 10.022, 23.17], [0.803, 0.867, 16.744], [4.583, 3.36, 22.693], [5.242, 8.772, 19.275], [6.336, 8.65, 24.64], [9.834, 8.649, 24.651], [8.094, 8.612, 22.689], [5.456, 2.399, 19.46], [2.831, 6.211, 24.7], [6.28, 0.077, 21.005], [4.584, 0.635, 22.884], [9.831, 4.769, 23.176], [8.083, 5.887, 22.88], [6.334, 0.958, 24.698], [3.396, 1.872, 20.76], [1.122, 9.065, 20.523], [4.583, 7.357, 24.272], [1.883, 7.936, 16.802], [1.075, 8.611, 22.689], [8.086, 3.362, 22.692], [9.801, 9.578, 20.994], [1.906, 7.145, 20.339], [6.559, 4.084, 16.4], [1.082, 0.638, 22.883], [2.83, 4.77, 23.178], [4.582, 5.884, 22.886], [3.884, 7.448, 19.89], [6.363, 4.527, 21.131], [6.335, 3.399, 24.646], [2.953, 9.434, 16.094], [8.086, 0.638, 22.88], [10.428, 7.502, 16.376], [1.173, 9.037, 18.442], [1.082, 3.36, 22.696], [2.829, 8.65, 24.64], [6.333, 6.209, 24.699], [8.086, 2.105, 24.274], [6.333, 4.771, 23.175], [4.139, 6.554, 14.199], [4.584, 8.61, 22.689], [2.536, 6.536, 15.41], [5.267, 7.001, 15.89], [1.531, 2.4, 20.857], [3.046, 9.668, 20.86], [9.77, 5.225, 21.109], [9.977, 3.508, 15.976], [8.085, 7.357, 24.271], [0.865, 0.736, 19.878], [9.829, 3.397, 24.65], [6.945, 5.867, 15.765], [0.448, 3.079, 17.606], [1.08, 7.358, 24.273], [8.911, 9.169, 17.839], [9.83, 6.206, 24.701], [9.834, 10.019, 23.174], [9.833, 0.954, 24.701], [1.081, 5.886, 22.885], [4.665, 0.412, 19.982], [9.911, 6.933, 18.952], [1.138, 5.01, 17.886], [2.882, 1.012, 16.656], [2.833, 3.4, 24.651], [1.082, 2.104, 24.278], [7.456, 5.442, 12.449], [8.353, 3.539, 13.27], [7.834, 2.006, 15.765], [5.675, 5.293, 13.941], [5.016, 8.952, 17.006], [8.212, 6.233, 14.342], [3.923, 4.454, 17.178], [2.528, 4.364, 20.885], [7.911, 2.255, 20.386], [0.152, 5.387, 14.446], [3.597, 2.237, 15.364], [7.906, 6.837, 17.251], [3.423, 7.442, 17.955], [4.557, 5.639, 19.63], [4.568, 2.888, 13.045], [7.717, 7.226, 20.481], [9.232, 1.792, 18.084]]}, "structure_after_r2SCAN": {"cell_angstrom": [10.5, 10.5, 30.0], "elements": "O Si Si O O Si Si O O Si O O Si O O O O O Si O O O O O O O O O Si O O Si O O O Si Si O O O Si O O O Si O O Si O O Si Si Si O Si O O O O Si O O Si Si Si O Si Si O O O O Hf Hf O Hf Hf O O O Hf Hf O O O O O O O O O O Hf O O O Hf Hf Hf O O O O O O Hf O Hf O O O O O O O O O Hf Hf Hf O O O Hf O O O Hf O O Hf Hf Hf O O Hf O O Hf O O Hf O Hf Dy O Ra O Dy O Ra O Ra Ra O O O O Ra Ra O", "tags": "10001011111010010011000010101010111011110000100001011100011010100010011012111211221212221212222112122111222112121122222121111112121121222211112211111111111111111", "positions_angstrom": [[10.43, 0.17, 10.009], [2.773, 7.508, 6.18], [5.548, 6.995, 6.984], [3.584, 1.217, 7.925], [4.85, 10.412, 9.964], [3.217, 6.475, 8.691], [10.138, 4.848, 10.675], [2.902, 1.085, 10.616], [4.227, 0.093, 12.717], [5.362, 9.571, 13.444], [7.592, 2.594, 9.303], [2.497, 7.604, 7.78], [3.76, 10.282, 11.193], [8.548, 8.969, 6.022], [0.393, 4.509, 6.759], [0.99, 9.685, 12.259], [6.854, 7.806, 7.496], [10.115, 5.268, 9.122], [4.082, 1.273, 9.44], [4.719, 8.105, 13.246], [9.142, 8.653, 8.593], [6.147, 5.694, 6.223], [2.276, 0.732, 5.793], [8.913, 0.657, 7.56], [1.208, 4.696, 11.165], [10.33, 0.14, 5.415], [3.085, 8.86, 11.041], [8.212, 4.478, 7.466], [10.3, 0.079, 11.646], [4.796, 1.503, 5.643], [9.498, 3.36, 10.84], [2.027, 4.667, 6.713], [3.091, 6.389, 10.284], [8.934, 9.749, 11.886], [4.936, 2.519, 9.992], [0.05, 9.358, 9.013], [6.2, 3.465, 9.546], [5.806, 9.971, 14.909], [6.461, 9.643, 12.215], [1.561, 7.093, 12.227], [6.69, 4.342, 6.923], [7.545, 0.778, 5.299], [4.416, 7.71, 6.028], [2.776, 3.269, 6.303], [7.562, 10.461, 11.41], [5.593, 3.934, 8.066], [2.401, 5.958, 5.745], [9.656, 5.201, 7.574], [9.346, 6.672, 6.964], [10.153, 1.493, 12.421], [8.824, 0.057, 6.027], [9.427, 7.583, 17.576], [1.57, 8.456, 11.375], [0.793, 8.268, 9.968], [1.202, 10.078, 6.12], [2.55, 5.073, 8.201], [4.798, 6.534, 8.345], [9.387, 5.893, 11.596], [6.432, 4.495, 10.725], [6.364, 1.635, 6.056], [7.604, 1.531, 11.9], [6.475, 1.238, 7.638], [8.911, 2.536, 12.1], [3.366, 1.736, 6.41], [7.773, 1.135, 8.622], [0.888, 9.844, 7.711], [2.323, 5.785, 11.568], [8.456, 7.984, 7.288], [6.737, 3.186, 5.811], [3.273, 5.246, 12.73], [7.557, 0.033, 9.788], [1.851, 8.677, 5.527], [4.7, 3.686, 20.597], [4.648, 1.995, 24.263], [4.436, 0.315, 17.88], [0.81, 5.442, 19.838], [10.424, 0.078, 18.164], [2.897, 0.847, 24.687], [2.515, 2.484, 17.824], [0.389, 3.33, 19.63], [2.895, 9.912, 23.16], [6.4, 9.911, 23.158], [0.936, 0.806, 16.643], [4.648, 3.248, 22.681], [5.333, 8.696, 19.262], [6.4, 8.538, 24.628], [9.898, 8.537, 24.639], [8.159, 8.5, 22.676], [5.52, 2.294, 19.466], [2.895, 6.099, 24.688], [6.325, -0.021, 21.01], [4.648, 0.523, 22.872], [9.895, 4.657, 23.164], [8.147, 5.776, 22.868], [6.399, 0.846, 24.686], [3.451, 1.788, 20.765], [1.185, 9.008, 20.49], [4.647, 7.246, 24.26], [1.991, 7.85, 16.794], [1.139, 8.5, 22.676], [8.15, 3.25, 22.679], [9.892, 9.537, 21.015], [1.996, 7.081, 20.33], [6.739, 4.112, 16.416], [1.147, 0.527, 22.871], [2.894, 4.659, 23.166], [4.646, 5.773, 22.873], [3.97, 7.39, 19.902], [6.437, 4.422, 21.123], [6.399, 3.288, 24.634], [3.051, 9.34, 16.061], [8.15, 0.526, 22.868], [10.522, 7.461, 16.366], [1.278, 8.978, 18.406], [1.146, 3.248, 22.684], [2.893, 8.539, 24.628], [6.397, 6.098, 24.687], [8.15, 1.993, 24.262], [6.397, 4.66, 23.163], [4.231, 6.504, 14.196], [4.648, 8.498, 22.676], [2.63, 6.462, 15.378], [5.343, 6.967, 15.859], [1.601, 2.333, 20.832], [3.119, 9.581, 20.848], [9.849, 5.136, 21.089], [10.181, 3.49, 15.906], [8.149, 7.246, 24.259], [0.953, 0.665, 19.835], [9.893, 3.286, 24.638], [7.046, 5.883, 15.778], [0.586, 3.068, 17.564], [1.144, 7.247, 24.26], [9.038, 9.164, 17.791], [9.894, 6.094, 24.688], [9.898, 9.908, 23.162], [9.897, 0.842, 24.689], [1.145, 5.774, 22.872], [4.737, 0.339, 19.977], [10.017, 6.911, 18.953], [1.268, 5.0, 17.884], [2.998, 0.966, 16.593], [2.897, 3.288, 24.639], [1.146, 1.993, 24.266], [7.473, 5.436, 12.482], [8.417, 3.542, 13.233], [8.037, 2.028, 15.735], [5.72, 5.199, 13.948], [5.082, 8.888, 17.029], [8.25, 6.251, 14.307], [4.043, 4.488, 17.19], [2.597, 4.288, 20.896], [8.037, 2.098, 20.384], [0.219, 5.46, 14.41], [3.717, 2.172, 15.292], [8.005, 6.844, 17.262], [3.526, 7.372, 17.952], [4.633, 5.58, 19.657], [4.605, 2.862, 13.002], [7.792, 7.038, 20.461], [9.394, 1.778, 18.025]]}, "notes_on_the_results": {"known_limit": "Where our DFT code holds a lanthanide's 4f shell in the core, it uses pslibrary's PAW files with an added f projector. That projector was set by agreement with VASP, so a repeat in VASP isn't wholly independent. "}, "run_times": ["melt and quench of 2 cells with the learned potential PET-MAD, 64 runs (161 atoms): 2,037 to 5,938 s each on 4 vCPUs (AMD EPYC, Intel Xeon).", "r²SCAN relaxation in our DFT code, 127 runs (161 atoms): 320 to 2,757 s each on 16 vCPUs (AMD EPYC, Intel Xeon).", "HSE06 single point in our DFT code, 4 runs (161 atoms): 553 to 1,303 s each on 16 vCPUs (AMD EPYC, Intel Xeon)."]}